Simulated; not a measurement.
{"formula": "Nb2Ni3Ru3", "space_group": "Pmmm", "property": "magnetic ground state among collinear orders", "method": {"name": "r²SCAN", "program": "dft", "known_error": "On metals of V to Ni other than oxides and halides in our tests, it told rightly whether a magnet has a net moment or is an antiferromagnet in 82 of 96, made strong magnets' net moments 14% too large on average, and gave moments to 13 of 22 that have no magnetic order. Its competing phases and elements may have used any of our builds. Put on one zero, their energies agreed within 0.13 meV per atom in nine of ten, but about one magnetic run in fifty ended in another state."}, "notes": ["The moments are spins alone, and a site's is that within a sphere whose radius is about 0.4 of its atom's shortest bond.", "A label such as Ni1 counts that element's sites, in the structure's order.", "The polarisation is averaged over about 0.1 eV.", "Moments that are too large can reverse the polarisation's sign, as they do in iron.", "In our tests r²SCAN made most magnetic metals' net moments too large, a few by over half. A weak moment can be several times too large, and even a large one may not be real."], "caution": "Some of these results are doubtful; see the notes after them.", "values": {"magnetic_order": "ferromagnetic", "kind_of_order_is_decided_in_this_method": false, "net_moment_μB_per_formula_unit": 0.54, "magnetisation_T": 0.059, "site_moments_μB": {"Ni1": 0.21, "Ni2": 0.15, "Ru1": 0.08, "Ru3": 0.06}, "spin_polarisation_at_fermi_level_percent": 3, "list_of_orders": [{"order": "parallel spins", "energy_meV_per_magnetic_atom": 0}, {"order": "no moments", "energy_meV_per_magnetic_atom": 1.3}, {"order": "spins opposed in all of the Ni2–Ni2 pairs at 3.75 Å", "energy_meV_per_magnetic_atom": 1.5}]}, "structure": {"cell": {"a": 3.775, "b": 3.831, "c": 7.362}, "sites": [["Nb", "2q", 0, 0, 0.2472], ["Ni", "1e", 0, 0.5, 0], ["Ni", "2t", 0.5, 0.5, 0.2451], ["Ru", "1b", 0.5, 0, 0], ["Ru", "1d", 0.5, 0, 0.5], ["Ru", "1g", 0, 0.5, 0.5]], "relaxed_in": "r²SCAN", "starting_structure": "a calculated one from the Alexandria database"}, "ground_state": {"method": "r²SCAN", "program": "dft", "energy_above_hull_meV_per_atom": 3}, "notes_on_the_results": {"notes": ["By their coarse meshes of k-points, the list's energies can be several meV off.", "The magnetic order is undecided, since the lowest states are too close to rank with confidence. One of them has no moments, and the values are for another. DFT often gives a metal weak moments that the real one lacks, so this one's may not be real.", "This is the lowest state found from nine collinear starts. The list's distances and energies, per Ni, are from rougher runs with fewer k-points, on the structure relaxed from parallel spins. With the two compared states relaxed and with the full k-points, the best other state lies 1.8 meV per Ni higher."]}}